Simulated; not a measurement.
{"formula": "Cr2TiSe6", "space_group": "C2/m", "property": "relaxed structure and formation energy", "method": {"name": "r²SCAN+rVV10", "program": "dft", "known_error": "On layered crystals in our tests, it missed measured formation enthalpies by 0.08 eV per atom and volumes by 1.9% on average. Its competing phases and elements may have used any of our builds. Put on one zero, their energies agreed within 0.13 meV per atom in nine of ten, but about one magnetic run in fifty ended in another state."}, "notes": ["A learned potential took the relaxation's first steps, and DFT finished it. No distortion of lower symmetry was looked for, except any that an order of spins or orbitals brings, so the crystal may be unstable against one.", "The hull is built from a list of measured and predicted phases of these elements, in the same method. Most of those were relaxed by a learned potential and then loosely by DFT, which in a few left the potential's cell as it was.", "In our tests the cohesive energies of 22 transition metals missed by 0.4 eV per atom on average, and a compound carries its elements' errors in proportion.", "The states at the Fermi level are averaged over about 0.1 eV.", "A label such as Se1 counts that element's sites, in the structure's order.", "The formation energy is relative to antiferromagnetic bcc Cr, ω-Ti (lower in r²SCAN+rVV10 than its usual form) and trigonal Se.", "Our list of phases has no other structure of this formula, so none was compared.", "Without a U, r²SCAN+rVV10 can turn an insulating sulfide or selenide with moments into a metal, as r²SCAN did GaV₄S₈ in our tests, though most such metals had no gap in HSE06 either.", "r²SCAN+rVV10 can give a metal moments that are too large, or that the real one lacks, and can choose the wrong order."], "structure": {"cell": {"a": 15.9, "b": 3.495, "c": 7.269, "beta": 107.3}, "sites": [["Cr", "4i", 0.3361, 0, 0.678], ["Ti", "2a", 0, 0, 0], ["Se", "4i", 0.1666, 0, 0.0806], ["Se", "4i", 0.1725, 0, 0.5742], ["Se", "4i", 0.4999, 0, 0.7471]], "relaxed_in": "r²SCAN+rVV10", "before_relaxation": {"source": "a calculated one from the Alexandria database", "space_group": "C2/m", "cell": {"a": 16.922, "b": 3.474, "c": 7.884, "beta": 113.62}, "sites": [["Cr", "4i", 0.3374, 0, 0.6815], ["Ti", "2a", 0, 0, 0], ["Se", "4i", 0.1634, 0, 0.0943], ["Se", "4i", 0.1765, 0, 0.5599], ["Se", "4i", 0.4951, 0, 0.7584]]}}, "values": {"formation_energy_eV_per_atom": -0.854, "energy_above_hull_meV_per_atom": 44, "cohesive_energy_eV_per_atom": 4.03, "band_gap_eV": 0.0, "states_at_fermi_level_per_eV_per_atom": 0.43, "unenhanced_sommerfeld_coefficient_mJ_per_K2_per_mol_of_atoms": 1.02, "density_g_per_cm3": 5.39, "volume_Å3_per_atom": 21.43, "magnetic_order": "ferromagnetic", "kind_of_order_is_decided_in_this_method": true, "net_moment_μB_per_formula_unit": 4.91, "dimensions_of_bonding": 2, "is_polar": false, "nearest_neighbours_Å": {"Cr–Se": 2.48, "Ti–Se": 2.54}, "neighbours": {"Cr": "6 Se at 2.48 to 2.51 Å [CrSe₆ octahedron, angles 87 to 95°]", "Ti": "6 Se at 2.54 Å [TiSe₆ octahedron, angles 87 to 93°]", "Se1": "2 Cr at 2.49 Å and 1 Ti at 2.54 Å", "Se2": "3 Cr (1 at 2.48 and 2 at 2.51 Å)", "Se3": "1 Cr at 2.50 Å and 2 Ti at 2.54 Å"}, "shortest_distances_of_other_pairs_Å": {"Cr–Ti": 3.42, "Cr–Cr": 3.5, "Ti–Ti": 3.5}, "lowest_mixture_of_other_formulas": [{"formula": "Cr2Se3", "space_group": "R-3", "share_of_atoms": 0.556, "formation_energy_eV_per_atom": -0.834, "structure_is_from": "the Materials Project"}, {"formula": "TiSe2", "space_group": "P-3m1", "share_of_atoms": 0.333, "formation_energy_eV_per_atom": -1.304, "structure_is_from": "the Materials Project"}, {"formula": "Se", "share_of_atoms": 0.111}], "energy_above_that_mixture_meV_per_atom": 44}, "notes_on_the_results": {"notes": ["Through its 6 Se, Cr shares edges with 4 Cr and 2 Ti. Through its 6 Se, Ti shares edges with 4 Cr and 2 Ti.", "The strongest bonds, judged by their lengths, form layers, and the shortest contact between those is Se–Se at 3.59 Å."]}, "run_times": {"relaxation_and_ground_state": ["The learned potential PET-OMat, first guess at the structure, which DFT may not use (9 atoms): 10 s on 4 vCPUs (AMD EPYC).", "r²SCAN+rVV10 single point (9 atoms, 60 k-points, spin-polarised): 16 s on 4 vCPUs (AMD EPYC).", "r²SCAN+rVV10 single point, 25 runs (light settings): from 7 s (9 atoms, 240 k-points) to 52 s (36 atoms, 72 k-points, spin-polarised) on 16 vCPUs, summing to 8.4 min.", "r²SCAN+rVV10 relaxation, 5 runs (spin-polarised): from 25 s (9 atoms, 225 k-points, 6 steps) to 93 s (18 atoms, 300 k-points, 5 steps) on 16 vCPUs (AMD EPYC), summing to 3.8 min.", "r²SCAN+rVV10 single point with band energies (9 atoms, 600 k-points, bands at 386 k-points, spin-polarised): 43 s on 16 vCPUs (AMD EPYC).", "Together these used 3.5 vCPU-hours."]}}